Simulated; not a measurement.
{"material": "amorphous Fe₆₇Y₁₈B₁₅", "nominal_atomic_percent": {"B": 15.0, "Fe": 67.0, "Y": 18.0}, "how_its_cells_were_made": "The learned potential PET-OMat-S 1.0 cooled 4 melts of about 100 atoms (starting temperature 3000 to 3300 K) at 83 to 91 K/ps, with its pressure corrected to DFT's, to 45% of their starting temperature, and then to 300 K in a few ps. VASP, in r²SCAN at one k-point, with collinear spin from a ferromagnetic start, then relaxed each glass's atoms and volume at 0 K. So fast a quench leaves more disorder than a real glass has, and the composition may really crystallise or unmix.", "cell": "Number 4 of 4. One cell's values scatter about the glass's.", "atoms_in_the_cell": {"B": 15, "Fe": 69, "Y": 19}, "structure": {"method": "A learned potential's quench, relaxed in r²SCAN by VASP.", "cubic_cell_side_angstrom": 11.398, "positions_angstrom": {"B": [[3.75, 2.34, 9.9], [5.96, 4.46, 1.13], [1.26, 7.3, 9.05], [5.7, 8.6, 0.1], [3.87, 10.67, 9.0], [4.32, 1.94, 3.58], [8.2, 2.64, 2.25], [7.47, 6.86, 2.8], [4.14, 3.39, 4.55], [4.18, 8.56, 6.57], [4.2, 10.76, 2.56], [6.05, 0.86, 11.11], [8.25, 10.55, 0.76], [0.6, 1.79, 5.51], [1.21, 6.78, 0.36]], "Fe": [[2.6, 9.7, 3.3], [7.88, 10.59, 2.83], [9.17, 8.39, 7.53], [7.38, 10.61, 7.98], [5.85, 0.35, 3.41], [4.11, 0.53, 10.62], [11.02, 8.77, 9.15], [0.6, 10.11, 1.21], [9.65, 10.87, 8.52], [3.77, 9.39, 10.56], [4.61, 1.19, 1.51], [9.66, 9.32, 1.62], [8.7, 8.28, 3.57], [5.46, 4.2, 6.31], [3.03, 7.04, 7.68], [1.6, 5.18, 10.5], [10.9, 0.65, 6.8], [7.22, 8.66, 1.65], [4.4, 10.63, 7.01], [9.61, 3.49, 3.33], [4.09, 1.98, 6.36], [7.25, 0.96, 1.38], [2.89, 10.72, 0.93], [10.27, 7.68, 5.38], [2.3, 9.2, 8.25], [2.38, 2.23, 4.71], [4.21, 5.13, 0.23], [5.33, 7.09, 10.24], [3.12, 4.53, 6.06], [2.98, 7.01, 10.1], [8.47, 1.23, 6.8], [8.96, 6.82, 1.28], [1.94, 0.3, 6.51], [6.47, 8.74, 6.87], [9.33, 6.13, 6.91], [1.7, 2.69, 7.07], [6.61, 5.2, 10.5], [8.0, 1.42, 3.94], [1.92, 3.15, 9.29], [1.42, 5.22, 8.01], [9.2, 5.98, 3.77], [4.84, 8.64, 8.54], [0.51, 2.52, 3.35], [5.17, 2.87, 11.3], [0.07, 9.74, 6.95], [3.27, 1.15, 8.36], [7.94, 0.16, 10.41], [6.23, 2.87, 2.53], [7.76, 4.4, 8.47], [7.62, 7.08, 5.48], [5.17, 6.71, 6.38], [10.12, 10.27, 10.92], [6.36, 6.58, 1.03], [7.78, 4.8, 2.14], [3.98, 3.54, 2.18], [1.46, 8.73, 10.83], [2.51, 0.85, 2.75], [2.46, 9.51, 5.78], [10.82, 7.81, 0.11], [6.32, 0.08, 5.83], [10.07, 1.88, 4.94], [6.96, 6.56, 8.02], [5.94, 2.26, 4.97], [5.87, 10.38, 9.92], [2.23, 5.37, 1.45], [2.31, 4.41, 3.66], [0.39, 7.38, 7.22], [3.75, 0.0, 4.7], [5.68, 10.46, 1.0]], "Y": [[10.18, 5.92, 9.54], [8.81, 10.25, 5.5], [2.54, 7.01, 4.95], [10.98, 4.72, 1.36], [4.33, 4.66, 8.75], [8.12, 3.09, 11.14], [0.25, 7.6, 2.79], [5.39, 5.48, 3.67], [6.11, 1.77, 8.45], [10.42, 2.75, 8.49], [3.6, 7.81, 1.47], [10.15, 1.0, 1.54], [0.04, 4.63, 5.41], [8.02, 8.43, 10.2], [0.31, 10.89, 4.12], [8.06, 3.99, 5.6], [2.05, 2.52, 0.54], [5.54, 8.97, 4.17], [1.05, 0.02, 9.59]]}}, "density": {"method": "The volume that VASP's r²SCAN gave after the learned potential's quench.", "known_error": "Against 31 measured amorphous metals it was 3% high on average, and its root-mean-square error in a change was 9%.", "g_per_cm3": 6.4}}